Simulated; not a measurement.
{"material": "amorphous SiO₂/largely crystalline HfO₂ with an oxide layer of Mo", "family": "dipole layers between amorphous silica and largely crystalline hafnia", "design": {"dopant": "Mo", "codopant": null, "share": 50}, "added_cations_1e14_per_cm2": {"Mo": 7.26}, "method": "Learned potentials made this structure. NEP89 quenched the two films, and PET-MAD relaxed them, and then, with every mass set to 25 u, melted the middle of the stack at 5000 K, held it at 3200 K for 4.5 ps, cooled it to 1400 K in 9 ps and then to 100 K, and relaxed it. r²SCAN at 500 eV (PAW, Γ point, dipole correction) then relaxed it for up to 12 steps, towards 0.12 eV/Å. Atoms tagged 0 stayed where the potentials put them, and those tagged 2 moved as one body. The undoped stacks' and crystalline oxides' values were calculated beforehand in the DFT code, with the same PAW files. A threshold shift is the vacuum step of a blank, which is the same stack with a layer of HfO₂, less this stack's.", "check_against_measurements": "This method missed its check: for six elements, differences between mean shifts were 0.32 V off, where 0.25 was allowed and predicting no change gives 0.44. That supports a large change's direction, and not its size. The other quantities are unchecked. No measured shift was compared for Mo.", "limits": "There is no silicon channel, gate metal or fixed charge, and the layer was put at the interface by hand. The potentials have no explicit long-range electrostatics. PET-MAD's energies favour large dipoles more than r²SCAN's do, so it probably exaggerates differences between layers. The slab's free faces can set its gap. The melt's height is fixed by an assumed volume for each oxide, which the added thickness mostly repeats.", "note": "This is one small glass. Its step scatters from glass to glass by 0.6 to 1.2 V, depending on the layer, so only the mean of many is a prediction. A state's shares are as the DFT code divides it among the atoms, and another division would give other shares.", "zero_of_the_shifts": "The blank only adds HfO₂ to HfO₂, which should shift nothing, yet its vacuum step lies 0.26 ± 0.05 V from that of the stack with no layer, for an unknown cause. So the zero of these shifts is unsure by about that much, and those from the blank were mostly more negative than the measured ones. This layer's mean shift is negative from the blank and positive from the stack with no layer, so the calculation doesn't show which way it moves a threshold.", "threshold_shift_of_all_cells_V": {"mean": -0.252, "standard_error": 0.083, "cells": 124, "mean_from_the_stack_with_no_layer": 0.008}, "r2SCAN": {"vacuum_step_hafnia_less_silica_eV": -0.215, "slab_gap_eV": 1.251, "highest_filled_state_shares": {"O": 0.95, "Si": 0.0, "Hf": 0.05, "Mo": 0.0}, "lowest_empty_state_shares": {"O": 0.39, "Si": 0.02, "Hf": 0.0, "Mo": 0.6}, "threshold_shift_V": -1.607, "largest_force_left_eV_per_angstrom": 0.09, "dopants": {"Mo": {"effective_coordination_number": 3.9, "oxygen_bond_angstrom": 1.782, "share_of_its_oxygens_on_Si": 0.19, "share_of_its_oxygens_on_Hf": 0.44}}, "Si_O_Si_bridges": 45, "oxygens_on_one_Si": 6, "O_O_bonds": 0}, "structure_from_the_learned_potentials": {"cell_angstrom": [10.5, 10.5, 31.0], "elements": "O O Si O O O O O O Si Si Si Si O O Si O Si O O O Si Si O O Si O O Si O O O O Si O Si Si O O Si O O O O O O O O Si O O O Si O O O O Si Si Si Si O Si Si O O O O O Si O O Hf O O Hf O Hf Hf O O O Hf Hf O O Hf O Hf O Hf O O O Hf O Hf O O O O O Hf O O O O O O O O O O O O O O O O Hf O O Hf Hf O O O Hf O O Hf Hf O O O Hf O O Hf Hf O Hf Hf Hf O O O O O O Mo O O O O O Mo Mo Mo Mo O Mo Mo O O O O O Mo O O O O O O O", "tags": "11001001010010001110111011101010100111100110100101100101011000010011101021212121212121112222221211111221222211121111211111121122221122221221212211111111111111111111111111111111", "positions_angstrom": [[0.946, 2.642, 13.164], [4.342, 8.563, 9.96], [0.344, 5.976, 6.296], [9.718, 9.804, 5.484], [4.721, 2.466, 10.565], [4.152, 6.838, 7.983], [7.251, 0.693, 5.368], [9.376, 4.493, 10.603], [0.529, 8.757, 7.603], [6.932, 10.016, 11.433], [0.458, 9.596, 8.975], [3.5, 6.407, 6.555], [5.876, 5.83, 11.828], [6.832, 5.11, 6.846], [0.654, 3.058, 8.027], [5.507, 4.121, 6.714], [6.896, 10.362, 9.861], [9.449, 8.479, 11.141], [7.699, 5.755, 9.104], [6.113, 8.684, 7.988], [1.516, 2.418, 10.499], [5.641, 3.555, 9.794], [8.526, 5.84, 10.485], [4.323, 5.068, 6.099], [0.21, 8.486, 12.165], [1.511, 9.274, 11.599], [5.88, 5.162, 13.324], [5.189, 3.599, 8.222], [0.47, 2.076, 9.303], [5.562, 2.706, 5.842], [7.45, 6.092, 11.648], [8.28, 10.356, 7.572], [7.33, 0.788, 12.34], [6.818, 10.139, 8.255], [4.544, 0.043, 5.452], [1.664, 1.749, 11.984], [4.274, 2.585, 12.112], [5.461, 9.652, 12.0], [9.617, 9.472, 9.875], [5.759, 1.071, 6.005], [3.595, 9.379, 7.603], [4.967, 7.12, 12.001], [7.164, 3.126, 10.225], [9.48, 6.137, 7.225], [3.201, 1.426, 12.38], [8.721, 3.647, 7.576], [3.735, 7.748, 5.594], [1.633, 9.094, 9.983], [0.486, 8.895, 5.969], [9.484, 2.002, 9.944], [9.556, 7.03, 10.471], [1.92, 6.02, 6.773], [4.563, 8.34, 8.407], [8.943, 2.806, 12.409], [1.916, 9.595, 5.524], [5.35, 4.961, 10.578], [0.292, 7.362, 5.399], [4.385, 8.54, 11.554], [6.681, 1.474, 13.647], [8.717, 0.44, 6.1], [3.476, 9.358, 5.974], [0.119, 4.393, 5.817], [10.071, 3.192, 6.811], [8.673, 3.054, 10.829], [9.642, 1.796, 6.099], [0.574, 0.648, 8.599], [2.936, 8.831, 12.206], [1.037, 0.286, 11.9], [5.523, 2.468, 13.138], [8.234, 5.179, 7.713], [8.01, 8.848, 11.77], [5.866, 0.78, 7.602], [6.545, 6.011, 24.105], [3.122, 7.149, 18.008], [4.796, 7.125, 23.814], [10.354, 8.893, 18.255], [6.544, 4.638, 25.577], [4.773, 4.676, 21.499], [1.298, 3.348, 25.205], [4.806, 8.354, 19.992], [3.047, 4.639, 25.576], [1.272, 8.504, 19.597], [8.296, 8.598, 25.201], [3.141, 1.873, 20.278], [1.299, 9.853, 23.618], [10.144, 2.143, 18.408], [8.369, 6.579, 21.45], [3.94, 3.88, 14.966], [3.045, 6.011, 24.102], [3.046, 9.888, 25.577], [10.046, 0.765, 24.101], [10.046, 4.641, 25.578], [3.046, 2.198, 25.632], [6.546, 7.448, 25.63], [0.893, 9.549, 21.418], [1.298, 4.602, 23.621], [6.711, 8.345, 18.982], [9.747, 10.201, 19.714], [2.802, 8.724, 21.622], [3.827, 4.391, 17.521], [4.598, 0.6, 19.79], [8.294, 4.603, 23.622], [8.296, 3.347, 25.204], [6.507, 5.748, 21.951], [10.046, 2.199, 25.629], [3.045, 7.447, 25.627], [4.796, 1.876, 23.814], [10.046, 7.45, 25.629], [7.29, 8.228, 20.963], [9.727, 8.428, 21.643], [0.466, 7.522, 16.734], [8.294, 9.852, 23.617], [5.23, 2.963, 20.592], [10.032, 0.557, 22.019], [8.594, 8.029, 18.304], [1.539, 5.861, 19.882], [8.296, 7.127, 23.813], [3.105, 5.987, 21.966], [5.958, 9.067, 17.113], [4.647, 9.83, 21.437], [3.259, 0.754, 21.964], [4.408, 5.713, 19.768], [6.446, 1.69, 19.575], [6.546, 0.762, 24.104], [6.262, 6.38, 18.099], [0.155, 3.209, 20.878], [10.045, 9.891, 25.57], [1.297, 8.598, 25.201], [4.796, 9.849, 23.62], [1.298, 1.879, 23.814], [8.286, 10.016, 21.332], [1.29, 4.82, 21.459], [4.797, 4.6, 23.619], [6.547, 2.198, 25.63], [6.547, 9.889, 25.576], [4.797, 8.595, 25.203], [8.417, 5.675, 19.752], [8.296, 1.878, 23.813], [3.046, 0.762, 24.105], [7.761, 4.971, 18.059], [1.296, 7.128, 23.812], [2.918, 7.291, 20.191], [10.045, 6.013, 24.105], [4.797, 3.346, 25.203], [6.577, 4.43, 16.072], [9.842, 0.465, 13.906], [1.061, 5.494, 12.372], [3.414, 3.948, 12.333], [3.191, 6.279, 13.766], [10.468, 2.464, 15.686], [4.381, 5.944, 17.884], [1.344, 0.862, 20.279], [1.213, 4.994, 15.14], [9.474, 5.022, 16.967], [4.76, 6.42, 15.959], [0.744, 10.428, 17.179], [1.333, 1.577, 16.846], [10.091, 1.727, 20.079], [6.573, 0.102, 16.474], [9.701, 2.109, 14.039], [8.314, 1.69, 20.564], [5.268, 4.967, 15.033], [2.224, 4.928, 13.438], [10.12, 5.82, 22.047], [2.34, 2.138, 18.216], [6.44, 0.336, 21.913], [7.128, 10.242, 19.404], [2.906, 3.544, 21.311], [10.419, 6.068, 15.858], [8.268, 0.044, 16.603], [7.238, 3.269, 18.651], [6.052, 0.382, 14.704], [5.928, 1.369, 17.506], [9.378, 6.553, 14.627], [2.455, 1.364, 15.618], [7.848, 2.192, 14.549]]}, "structure_after_r2SCAN": {"cell_angstrom": [10.5, 10.5, 31.0], "elements": "O O Si O O O O O O Si Si Si Si O O Si O Si O O O Si Si O O Si O O Si O O O O Si O Si Si O O Si O O O O O O O O Si O O O Si O O O O Si Si Si Si O Si Si O O O O O Si O O Hf O O Hf O Hf Hf O O O Hf Hf O O Hf O Hf O Hf O O O Hf O Hf O O O O O Hf O O O O O O O O O O O O O O O O Hf O O Hf Hf O O O Hf O O Hf Hf O O O Hf O O Hf Hf O Hf Hf Hf O O O O O O Mo O O O O O Mo Mo Mo Mo O Mo Mo O O O O O Mo O O O O O O O", "tags": "11001001010010001110111011101010100111100110100101100101011000010011101021212121212121112222221211111221222211121111211111121122221122221221212211111111111111111111111111111111", "positions_angstrom": [[0.848, 2.583, 13.225], [4.313, 8.555, 9.953], [0.344, 5.976, 6.296], [9.718, 9.804, 5.484], [4.623, 2.431, 10.564], [4.152, 6.838, 7.983], [7.251, 0.693, 5.368], [9.282, 4.458, 10.598], [0.529, 8.757, 7.603], [6.869, 10.014, 11.437], [0.458, 9.596, 8.975], [3.5, 6.407, 6.555], [5.745, 5.77, 11.881], [6.832, 5.11, 6.846], [0.654, 3.058, 8.027], [5.507, 4.121, 6.714], [6.872, 10.365, 9.863], [9.397, 8.46, 11.138], [7.655, 5.736, 9.098], [6.113, 8.684, 7.988], [1.384, 2.4, 10.548], [5.555, 3.523, 9.81], [8.415, 5.798, 10.52], [4.323, 5.068, 6.099], [0.171, 8.428, 12.147], [1.456, 9.257, 11.613], [5.612, 5.116, 13.362], [5.189, 3.599, 8.222], [0.415, 2.072, 9.294], [5.562, 2.706, 5.842], [7.329, 5.987, 11.688], [8.28, 10.356, 7.572], [7.188, 0.798, 12.355], [6.818, 10.139, 8.255], [4.544, 0.043, 5.452], [1.555, 1.707, 12.02], [4.112, 2.546, 12.097], [5.41, 9.612, 11.996], [9.607, 9.423, 9.853], [5.759, 1.071, 6.005], [3.595, 9.379, 7.603], [4.876, 7.092, 11.996], [7.074, 3.086, 10.227], [9.48, 6.137, 7.225], [3.095, 1.33, 12.351], [8.721, 3.647, 7.576], [3.735, 7.748, 5.594], [1.622, 9.11, 9.996], [0.486, 8.895, 5.969], [9.395, 1.989, 9.845], [9.432, 6.995, 10.517], [1.92, 6.02, 6.773], [4.563, 8.34, 8.407], [8.895, 2.698, 12.337], [1.916, 9.595, 5.524], [5.235, 4.906, 10.614], [0.292, 7.362, 5.399], [4.323, 8.517, 11.548], [6.506, 1.45, 13.665], [8.717, 0.44, 6.1], [3.476, 9.358, 5.974], [0.119, 4.393, 5.817], [10.071, 3.192, 6.811], [8.595, 3.011, 10.775], [9.642, 1.796, 6.099], [0.574, 0.648, 8.599], [2.882, 8.818, 12.213], [0.911, 0.247, 11.932], [5.336, 2.437, 13.163], [8.234, 5.179, 7.713], [7.976, 8.878, 11.776], [5.866, 0.78, 7.602], [5.713, 5.892, 24.087], [2.366, 6.997, 17.916], [3.964, 7.006, 23.796], [9.498, 8.82, 18.182], [5.711, 4.519, 25.559], [3.947, 4.568, 21.499], [0.465, 3.228, 25.187], [3.998, 8.221, 19.925], [2.215, 4.52, 25.558], [0.408, 8.358, 19.527], [7.464, 8.479, 25.182], [2.385, 1.775, 20.327], [0.466, 9.734, 23.6], [9.429, 1.999, 18.366], [7.56, 6.454, 21.454], [3.49, 3.764, 14.886], [2.212, 5.892, 24.084], [2.213, 9.769, 25.559], [9.214, 0.646, 24.083], [9.214, 4.522, 25.559], [2.214, 2.078, 25.613], [5.714, 7.328, 25.612], [0.066, 9.413, 21.381], [0.465, 4.483, 23.603], [5.913, 8.203, 18.985], [8.94, 10.069, 19.692], [1.98, 8.603, 21.532], [3.118, 4.264, 17.4], [3.823, 0.486, 19.776], [7.462, 4.484, 23.604], [7.464, 3.228, 25.186], [5.674, 5.64, 21.927], [9.214, 2.08, 25.611], [2.213, 7.328, 25.609], [3.964, 1.757, 23.796], [9.214, 7.331, 25.61], [6.475, 8.104, 20.944], [8.903, 8.305, 21.632], [-0.316, 7.456, 16.641], [7.462, 9.733, 23.599], [4.405, 2.852, 20.557], [9.22, 0.436, 21.991], [7.808, 7.838, 18.33], [0.733, 5.704, 19.836], [7.463, 7.008, 23.795], [2.288, 5.889, 21.925], [5.401, 8.933, 16.987], [3.835, 9.691, 21.404], [2.456, 0.604, 21.955], [3.586, 5.555, 19.729], [5.68, 1.596, 19.563], [5.713, 0.643, 24.086], [5.523, 6.219, 18.138], [-0.627, 3.081, 20.837], [9.213, 9.772, 25.552], [0.465, 8.479, 25.183], [3.963, 9.73, 23.602], [0.465, 1.76, 23.796], [7.469, 9.906, 21.322], [0.467, 4.698, 21.443], [3.965, 4.481, 23.601], [5.714, 2.078, 25.612], [5.714, 9.77, 25.558], [3.964, 8.476, 25.185], [7.691, 5.527, 19.777], [7.463, 1.759, 23.795], [2.213, 0.643, 24.087], [7.098, 4.885, 18.052], [0.463, 7.008, 23.794], [2.07, 7.16, 20.101], [9.213, 5.894, 24.087], [3.965, 3.227, 25.185], [6.032, 4.377, 16.062], [9.656, 0.422, 13.9], [0.814, 5.388, 12.315], [3.145, 3.839, 12.285], [2.97, 6.098, 13.712], [10.199, 2.449, 15.686], [3.641, 5.796, 17.874], [0.557, 0.727, 20.256], [0.765, 5.012, 15.044], [8.839, 4.937, 16.894], [4.18, 6.316, 15.964], [0.174, 10.326, 17.232], [0.848, 1.423, 16.907], [9.334, 1.587, 20.035], [6.203, -0.076, 16.513], [9.523, 2.068, 14.014], [7.527, 1.555, 20.505], [4.76, 4.933, 14.998], [1.91, 4.79, 13.428], [9.314, 5.704, 22.033], [1.691, 2.106, 18.318], [5.619, 0.225, 21.883], [6.316, 10.105, 19.377], [2.104, 3.428, 21.372], [9.83, 5.941, 15.784], [7.891, -0.293, 16.823], [6.447, 3.233, 18.667], [5.94, 0.319, 14.706], [5.476, 1.22, 17.437], [8.824, 6.343, 14.498], [2.089, 1.109, 15.824], [7.686, 2.219, 14.504]]}, "run_times": ["melt and quench of 2 cells with the learned potential PET-MAD, 64 runs (176 atoms): 2,245 to 7,920 s each on 4 vCPUs (AMD EPYC, Intel Xeon).", "r²SCAN relaxation, 128 runs (176 atoms): 134 to 1,519 s each on 16 vCPUs (AMD EPYC, Intel Xeon).", "HSE06 single point, 4 runs (176 atoms): 613 to 1,022 s each on 16 vCPUs (AMD EPYC, Intel Xeon)."]}